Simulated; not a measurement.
{"formula": "ZrO2", "space_group": "P2_1/c", "property": "spin–orbit splittings at the band edges", "method": {"name": "r²SCAN with spin–orbit coupling", "program": "dft", "known_error": "In our tests on 11 semiconductors with no atom heavier than tellurium, r²SCAN's split-off energies were typically 5% under the measured ones (in Carrier and Wei, arXiv:cond-mat/0403409), while its gaps are usually too narrow, and its spin splittings have had only one test against measurement (Sakano et al., arXiv:1205.3005)."}, "notes": ["The bands, and so the gap, were made self-consistent with spin–orbit coupling, with no atom moved.", "The crystal has an inversion, which with time reversal keeps every level twofold, so no band's spins are split.", "Coordinates of k are in the reciprocal axes of the conventional cell.", "The remaining notes are on the crystal's structure and ground state.", "The gap in r²SCAN is typically 20 to 30% too narrow, by our tests."], "structure": {"cell": {"a": 5.154, "b": 5.226, "c": 5.332, "beta": 99.41}, "sites": [["Zr", "4e", 0.2239, 0.0422, 0.2903], ["O", "4e", 0.0503, 0.7428, 0.5224], ["O", "4e", 0.4313, 0.1673, 0.6551]], "relaxed_in": "r²SCAN", "starting_structure": "a measured one from the Crystallography Open Database"}, "values": {"r²SCAN_gap_without_the_coupling_eV": 4.16, "r²SCAN_gap_with_the_coupling_eV": 4.16, "valence_top_at": "Γ", "conduction_bottom_at": "zone-boundary point k = (0.5, 0, 0)", "valence_spin_splitting_meV": 0, "valence_spin_splitting_coefficient_α_eV_Å": 0, "conduction_spin_splitting_meV": 0, "conduction_spin_splitting_coefficient_α_eV_Å": 0}, "measured": ["Another published value of the band gap is 5.5 eV, at an unstated temperature, taken here to be of the form with space group P2_1/c (quoted by Choudhary et al., arXiv:1804.01032, 2018).", "A measured gap includes the effects of vibrations and of spin–orbit coupling, which usually narrow it, and an optical one is lower again by the exciton's binding. Where the gap is indirect, a value that isn't said to be direct or indirect may be the lowest direct gap.", "Measured: band gap 5.5 eV."], "ground_state": {"method": "r²SCAN", "program": "dft", "energy_above_hull_meV_per_atom": 0, "magnetic_order": "none"}, "notes_on_the_results": {"notes": ["Without the coupling, neither edge is a threefold level that lies clear of the other bands, so no split-off energy is given."]}, "run_times": {"this_property": ["r²SCAN+SOC single point with band energies (12 atoms, 72 k-points, with a search for the band edges): 2.0 min on 16 vCPUs (AMD EPYC)."]}}